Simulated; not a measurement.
{"subject": "A step of wet etching: the Ge–Si bond of GeH₂(SiH₃)–SiH₃, attacked in water by water, helped by ethylenediamine, with 3 further water molecules", "context": "The cluster is a free molecule that stands for one site of SiGe, with no lattice to hold it. The etchant is met in amine etchants and strippers. Clusters and etchants are crossed systematically, so this needn't be a workable etch, and one step's rate isn't a film's etch rate.", "cluster_smiles": "[SiH3][GeH2:1][SiH3:2]", "etchant_smiles": "[OH2:3].NCCN", "numbered_atoms": "1 is the centre, 2 leaves it, and 3 or an atom like it attacks. Protons on N, O, S and halogens are free to move, so the names are of the starting forms.", "total_charge": 0, "method": {"search": "A learned potential (OrbMol-v2), with a correction for the solvent that we fitted to DFT, searched at random for the complexes, intermediates and saddles, with protons passing directly or by way of the other molecules. It kept only paths on which the named etchant breaks the named bond, though a water may bind the centre too, and which leave the cluster's other bonds whole. So an attack by another of the molecules, on another bond or on a capping group may be faster. Most of that search ran on a quicker network that we taught to copy the potential, which then refined the lowest. All structures are closed shells, so no path by way of radicals, or of the solid's own electrons and holes, was searched.", "structures_and_vibrations": "B3LYP-D4 in PySCF, in a C-PCM continuum of water with SMD's radii (but at least 2 Å for metals), then converged the lowest candidates, followed each saddle downhill to both its ends by relaxations in short steps, and gave the vibrations, by differences of its forces. Its basis is def2-SVP on H to F, and def2-TZVP on heavier atoms without the main groups' f functions, with diffuse functions on N, chalcogens and halogens. Every structure, vibration and energy here is from DFT or beyond. ", "energies": "Final energies are single points by PySCF, in the def2-TZVPD basis with density fitting, in SMD's continuum of water at 25 °C, with SMD18's radii for Br and I and at least 2 Å for each metal. Elements past Kr have def2's scalar-relativistic core potentials, and there is no other relativity, no spin–orbit coupling and no counterpoise correction. The second continuum is C-PCM, with 1.2 times the van der Waals radii (1.32 Å for H, and at least 2.4 Å for metals) and no surface tensions. The values in a vacuum are on the same structures. There most ions with two or more negative charges don't bind their last electrons, which only the basis holds in. CCSD(T) is a composite estimate of its basis limit in a vacuum, with ωB97M-V's solvation energy added: Hartree–Fock in quadruple zeta, MP2's correlation extrapolated from triple and quadruple zeta (both by PySCF), and Psi4's DLPNO-CCSD(T) less its local MP2 in triple zeta, with its normal cut-offs, but for a tight one on pairs and looser ones on triples. The bases are jun-cc-pV(n+d)Z for H, B to F and Al to Cl, cc-pwCVnZ for the d block, and aug-cc-pwCVnZ less its highest diffuse shell for the heavier p block, with core potentials from Cu on. The d block's outer cores and the heavier p block's d shells are correlated, and other cores are frozen. On 14 small reactions of ours, the local approximation was 0.014 eV (0.6% of their mean size) from canonical CCSD(T) on average, and at most 0.04 eV (3%), and bound every complex a little too weakly.", "charges_and_bond_orders": "Charges, Wiberg's bond orders (both in intrinsic atomic orbitals) and frontier levels are ωB97M-V's in SMD. Atoms are numbered by their lines in that point's own structure, and angles are in degrees.", "free_energies": "A free energy adds to each method's energy the zero-point and thermal terms of a rigid rotor and harmonic oscillator, with Grimme's free-rotor entropy for soft modes, at 1 mol/L. Each state is the lowest arrangement that was found for it, with no symmetry number or entropy of conformers, so values are for one bond. Changes of conformer and of hydrogen bonds, the moves of protons away from an intermediate's centre or within the reactants' and products' complexes, and a metal's uptake of water are all taken to be fast.", "barriers_and_rates": "The barrier is the largest rise in free energy along the path, from the separate reactants, their complex, or any intermediate that is reached before that rise's top. B3LYP-D4, with estimated thermal terms, judges which minima off the path are so reached. But where such a minimum seemed deep enough to raise the barrier, and its way in lay within about 30 kJ/mol of that top, ωB97M-V at 25 °C settles it for all methods. Every method's barrier is along the path that is lowest by ωB97M-V, which needn't be its own lowest. Rates are Eyring's, with no tunnelling or recrossing. The continuum is that of pure water at 25 °C at every temperature, which is a rough stand-in for a hot or concentrated bath, and its own entropy is counted in the energy. Bringing molecules together costs a gas's entropy here, so a barrier from the separate reactants probably grows too fast with temperature, by roughly 15 kJ/mol in 100 K, and these rates give no reliable activation energy."}, "known_errors": "These calculations missed their check against measurements, in every method. On 31 measured rates of molecules in water, ωB97M-V's barriers are 13 kJ/mol (17%) off on average, which is over a hundredfold in rate. It orders 49 of 53 clearly different pairs of molecules' rates rightly, but its differences are about as far off as the measured ones are large. Against 19 etch rates of Si, Ge and their compounds, each taken as one site's barrier, it's 27 kJ/mol (30%) off, and orders only 16 of 21 clear pairs rightly, so it doesn't predict selectivities. Its 22 activation energies are 30 kJ/mol (51%) too low on average. No molecule tested an oxidation, fluoride's attack on Si, or any bond of Si or Ge but Si–O, and nothing tested HfO₂, ZrO₂, a low-k film or any III–V compound but AlN. For bonds of Ge, ωB97M-V rightly makes SiGe slower than Si in TMAH, but with a barrier 40 kJ/mol (46%) too high. That of Ge in H₂O₂ is 57 (83%) too high, which wrongly makes it slower than Si there, though it really etches far faster. Water's own path also runs in such a bath, so a barrier above water's doesn't mean that this etchant slows the step. In our own tests, three new searches in place of the one, with an earlier and less thorough way of following them up, moved 102 barriers by 4 kJ/mol (6%) on average, 13 of them by over 10, and by at most 26. Converging and vibrating the structures again in a triple-zeta basis on every atom moved 21 smaller cases' barriers by 1.2 kJ/mol (1.4%) on average, and by at most 4. The forces leave out the grid's response. Adding it, on a finer grid, moved 34 structures' free energies by 0.3 kJ/mol on average (0.4% of a typical barrier), and by at most 3.", "separate_reactants": {"about": "The zero of every level is the cluster alone at 1 mol/L, and the etchant together with its waters at 1 mol/L, each in the continuum.", "cluster": {"centre": "Ge2", "centre's_charge": 0.05, "centre's_neighbours": [{"atoms": "Ge2–Si3", "group": "SiH₃, which leaves", "length_ang": 2.391, "bond_order": 1.0, "charge": 0.44}, {"atoms": "Ge2–Si1", "group": "SiH₃", "length_ang": 2.391, "bond_order": 1.0, "charge": 0.44, "angle_from_the_leaving_atom": 111}, {"atoms": "Ge2–H7", "group": "H", "length_ang": 1.545, "bond_order": 0.97, "charge": -0.07, "angle_from_the_leaving_atom": 109}, {"atoms": "Ge2–H8", "group": "H", "length_ang": 1.545, "bond_order": 0.97, "charge": -0.07, "angle_from_the_leaving_atom": 109}], "highest_filled_eV": -9.633, "lowest_empty_eV": 1.108}, "etchant_with_its_waters": {"molecules": "C₂H₈N₂ + 4 H₂O", "highest_filled_eV": -9.673}}, "mechanism": "direct: no adduct of the new group was found to lie on the path", "lowest_path_found": [{"point": "the reactants' complex", "molecules": "C₂H₈N₂ + GeSi₂H₈ + 4 H₂O", "free_energy_at_25_C_kJ_per_mol": {"ωB97M-V": 23.9, "PBE0-D3(BJ)": 22.8, "r²SCAN-D4": 26.0, "LC-ωPBE-D3(BJ)": 21.1, "ωB97M-V in C-PCM": 32.5}, "energy_without_thermal_terms_by_ωB97M-V_kJ_per_mol": -26.2, "centre": "Ge2", "centre's_charge": 0.04, "centre's_neighbours": [{"atoms": "Ge2–Si3", "group": "SiH₃, which leaves", "length_ang": 2.39, "bond_order": 1.0, "charge": 0.43}, {"atoms": "Ge2–Si1", "group": "SiH₃", "length_ang": 2.391, "bond_order": 1.0, "charge": 0.44, "angle_from_the_leaving_atom": 111}, {"atoms": "Ge2–H15", "group": "H", "length_ang": 1.547, "bond_order": 0.97, "charge": -0.07, "angle_from_the_leaving_atom": 109}, {"atoms": "Ge2–H16", "group": "H", "length_ang": 1.539, "bond_order": 0.96, "charge": -0.07, "angle_from_the_leaving_atom": 110}]}, {"point": "held point 1", "what": "No lower saddle was found for this part, in which Ge2–O10 forms and Ge2–Si3 breaks. In its place this is the structure relaxed with Ge2–Si3 held apart, from which DFT falls to the bonded side when it's let go.", "force_left_on_that_bond_eV_per_ang": 0.14, "free_energy_at_25_C_kJ_per_mol": {"ωB97M-V": 141.0, "PBE0-D3(BJ)": 140.9, "r²SCAN-D4": 143.2, "LC-ωPBE-D3(BJ)": 150.5, "ωB97M-V in C-PCM": 149.2}, "energy_without_thermal_terms_by_ωB97M-V_kJ_per_mol": 85.8, "centre": "Ge2", "centre's_charge": 0.63, "centre's_neighbours": [{"atoms": "Ge2–Si3", "group": "SiH₃, which leaves", "length_ang": 3.905, "bond_order": 0.05, "charge": -0.29}, {"atoms": "Ge2–Si1", "group": "SiH₃", "length_ang": 2.396, "bond_order": 0.97, "charge": 0.4, "angle_from_the_leaving_atom": 68}, {"atoms": "Ge2–O10", "group": "OH", "length_ang": 1.856, "bond_order": 0.69, "charge": -0.85, "hydrogen_bonds_accepted": 1, "angle_from_the_leaving_atom": 176}, {"atoms": "Ge2–H15", "group": "H", "length_ang": 1.533, "bond_order": 0.95, "charge": -0.09, "angle_from_the_leaving_atom": 79}, {"atoms": "Ge2–H16", "group": "H", "length_ang": 1.543, "bond_order": 0.94, "charge": -0.1, "angle_from_the_leaving_atom": 78}], "other_imaginary_modes_counted_as_real_per_cm": ["24i"]}, {"point": "intermediate 1", "what": "an intermediate with the bond broken and a new group on the centre", "molecules": "C₂H₉N₂⁺ + GeSiH₆O + SiH₃⁻ + 3 H₂O", "free_energy_at_25_C_kJ_per_mol": {"ωB97M-V": 133.1, "PBE0-D3(BJ)": 129.5, "r²SCAN-D4": 129.6, "LC-ωPBE-D3(BJ)": 143.5, "ωB97M-V in C-PCM": 136.0}, "energy_without_thermal_terms_by_ωB97M-V_kJ_per_mol": 77.9, "centre": "Ge2", "centre's_charge": 0.64, "centre's_neighbours": [{"atoms": "Ge2–Si3", "group": "SiH₃, which leaves", "length_ang": 4.325, "bond_order": 0, "charge": -0.26}, {"atoms": "Ge2–Si1", "group": "SiH₃", "length_ang": 2.395, "bond_order": 0.98, "charge": 0.41, "angle_from_the_leaving_atom": 66}, {"atoms": "Ge2–O10", "group": "OH", "length_ang": 1.833, "bond_order": 0.72, "charge": -0.83, "hydrogen_bonds_accepted": 2, "angle_from_the_leaving_atom": 44}, {"atoms": "Ge2–H15", "group": "H", "length_ang": 1.542, "bond_order": 0.94, "charge": -0.1, "angle_from_the_leaving_atom": 129}, {"atoms": "Ge2–H16", "group": "H", "length_ang": 1.543, "bond_order": 0.94, "charge": -0.1, "angle_from_the_leaving_atom": 117}]}, {"point": "saddle 1", "what": "Between the two ends of its descents, H21 moves from O4 to Si3.", "unstable_mode_per_cm": "1181i", "that_mode_mostly_changes": ["O4–H21", "Si3–H21"], "free_energy_at_25_C_kJ_per_mol": {"ωB97M-V": 139.5, "PBE0-D3(BJ)": 129.8, "r²SCAN-D4": 125.5, "LC-ωPBE-D3(BJ)": 141.3, "ωB97M-V in C-PCM": 142.2}, "energy_without_thermal_terms_by_ωB97M-V_kJ_per_mol": 101.5, "centre": "Ge2", "centre's_charge": 0.62, "centre's_neighbours": [{"atoms": "Ge2–Si3", "group": "SiH₃, which leaves", "length_ang": 4.147, "bond_order": 0, "charge": 0.01}, {"atoms": "Ge2–Si1", "group": "SiH₃", "length_ang": 2.398, "bond_order": 0.97, "charge": 0.39, "angle_from_the_leaving_atom": 71}, {"atoms": "Ge2–O4", "group": "OH", "length_ang": 1.806, "bond_order": 0.8, "charge": -0.9, "hydrogen_bonds_accepted": 2, "angle_from_the_leaving_atom": 43}, {"atoms": "Ge2–H15", "group": "H", "length_ang": 1.548, "bond_order": 0.93, "charge": -0.11, "angle_from_the_leaving_atom": 139}, {"atoms": "Ge2–H16", "group": "H", "length_ang": 1.549, "bond_order": 0.93, "charge": -0.11, "angle_from_the_leaving_atom": 108}], "other_changing_bonds": [{"atoms": "Si3–H21", "length_ang": 1.826, "bond_order": 0.57}, {"atoms": "O4–H21", "length_ang": 1.259, "bond_order": 0.37}]}, {"point": "the products' complex", "molecules": "C₂H₈N₂ + GeSiH₆O + SiH₄ + 3 H₂O", "free_energy_at_25_C_kJ_per_mol": {"ωB97M-V": 30.5, "PBE0-D3(BJ)": 43.1, "r²SCAN-D4": 35.6, "LC-ωPBE-D3(BJ)": 34.8, "ωB97M-V in C-PCM": 34.5}, "energy_without_thermal_terms_by_ωB97M-V_kJ_per_mol": -14.0, "centre": "Ge2", "centre's_charge": 0.64, "centre's_neighbours": [{"atoms": "Ge2–Si3", "group": "SiH₄, which leaves", "length_ang": 4.388, "bond_order": 0, "charge": 0.56}, {"atoms": "Ge2–Si1", "group": "SiH₃", "length_ang": 2.401, "bond_order": 0.97, "charge": 0.4}, {"atoms": "Ge2–O9", "group": "OH", "length_ang": 1.822, "bond_order": 0.75, "charge": -0.84, "hydrogen_bonds_accepted": 2}, {"atoms": "Ge2–H15", "group": "H", "length_ang": 1.545, "bond_order": 0.93, "charge": -0.1}, {"atoms": "Ge2–H16", "group": "H", "length_ang": 1.541, "bond_order": 0.95, "charge": -0.09}]}], "barrier": {"at_25_C_kJ_per_mol": {"ωB97M-V": 141.0, "PBE0-D3(BJ)": 140.9, "r²SCAN-D4": 143.2, "LC-ωPBE-D3(BJ)": 150.5, "ωB97M-V in C-PCM": 149.2}, "range_over_the_methods_kJ_per_mol": 9.6, "that_range_as_percent_of_ωB97M-V's_barrier": 7, "by_ωB97M-V_it_runs": "from the separate reactants to held point 1", "its_parts_by_ωB97M-V_kJ_per_mol": {"energy_in_a_vacuum": 144.7, "the_continuum": -58.9, "zero_point_energy": 4.6, "thermal_enthalpy": 1.3, "minus_T_times_entropy": 49.3}, "the_same_rise_by_the_structures'_B3LYP-D4_kJ_per_mol": 151.1}, "rates": [{"celsius": 25, "barrier_by_ωB97M-V_kJ_per_mol": 141.0, "log10_of_the_rate_per_second_with_1_mol_per_L_of_etchant": {"ωB97M-V": -11.9, "PBE0-D3(BJ)": -11.9, "r²SCAN-D4": -12.3, "LC-ωPBE-D3(BJ)": -13.6, "ωB97M-V in C-PCM": -13.3}, "log10_of_the_dilute_rate_constant_from_the_separate_reactants_by_ωB97M-V_L_per_mol_s": -11.9}, {"celsius": 80, "barrier_by_ωB97M-V_kJ_per_mol": 150.5, "log10_of_the_rate_per_second_with_1_mol_per_L_of_etchant": {"ωB97M-V": -9.4, "PBE0-D3(BJ)": -9.4, "r²SCAN-D4": -9.7, "LC-ωPBE-D3(BJ)": -10.8, "ωB97M-V in C-PCM": -10.6}}], "net_reaction": {"about": "That bond's reaction with the neutral reagent, between separate molecules in the continuum with no explicit water, each at 1 mol/L but for water, which is pure. Against eight measured equilibria, ωB97M-V's net reactions are 28 kJ/mol (109%) too favourable for the four in which HF replaces a borate's OH, and 6 (47%) off on average for the rest.", "smiles": "O + [SiH3][GeH2][SiH3] >> [OH][GeH2][SiH3] + [SiH4]", "free_energy_at_25_C_kJ_per_mol": {"ωB97M-V": -3.8, "PBE0-D3(BJ)": 12.1, "r²SCAN-D4": 2.0, "LC-ωPBE-D3(BJ)": 5.4, "CCSD(T)": 4.0, "ωB97M-V in C-PCM": -3.7}, "energy_without_thermal_terms_by_ωB97M-V_kJ_per_mol": 14.4}, "starts_in_the_search": 28273, "doubts": ["Some of these results are doubtful; see the notes after them."], "series": ["Ge–SiH₃, with H or SiH₃ on the centre, in which what changes is the number of SiH₃ groups on the centre", "Ge(SiH₃)–SiH₃, with H or OH on the centre, in which what changes is the number of OH groups on the centre", "Ge(SiH₃)–SiH₃, with H or F on the centre, in which what changes is the number of F groups on the centre", "MH₂ with two M′H₃ groups, one of which leaves, in which what changes is the elements M and M′", "GeH₂(SiH₃)–SiH₃ with each etchant"], "structures_ang": {"the separate cluster": ["Si -1.481 -1.152 -0.720", "Ge -0.502 0.791 0.270", "Si 1.864 0.550 0.514", "H -1.223 -2.344 0.131", "H -2.951 -0.991 -0.875", "H -0.888 -1.396 -2.061", "H -0.806 2.025 -0.609", "H -1.141 1.042 1.655", "H 2.465 1.764 1.126", "H 2.170 -0.618 1.382", "H 2.494 0.328 -0.813"], "the reactants' complex": ["Si -0.939 -1.609 -3.146", "Ge -1.914 -0.255 -1.433", "Si -1.667 2.073 -1.913", "O -3.924 1.252 1.512", "N 1.935 0.383 -0.675", "C 1.981 -1.052 -0.346", "C 2.806 -1.327 0.904", "N 2.205 -0.750 2.117", "O -0.368 -1.533 2.544", "O -1.371 1.058 2.476", "O 0.702 2.141 1.019", "H 0.482 -1.223 -3.348", "H -1.664 -1.420 -4.429", "H -0.989 -3.050 -2.782", "H -3.421 -0.581 -1.311", "H -1.263 -0.594 -0.081", "H -2.122 2.915 -0.778", "H -2.473 2.423 -3.113", "H -0.245 2.393 -2.202", "H -3.998 0.676 0.737", "H -2.983 1.159 1.809", "H 2.883 0.725 -0.855", "H 1.424 0.519 -1.550", "H 2.406 -1.648 -1.174", "H 0.948 -1.400 -0.191", "H 3.840 -0.963 0.742", "H 2.869 -2.418 1.041", "H 2.223 0.271 2.075", "H 2.763 -1.005 2.934", "H 0.596 -1.264 2.369", "H -0.669 -1.923 1.709", "H -0.675 1.486 1.922", "H -1.079 0.117 2.533", "H 1.150 1.484 0.391", "H 0.550 2.940 0.494"], "held point 1": ["Si -1.622 -1.842 2.109", "Ge 0.722 -1.754 1.619", "Si -0.491 1.436 3.518", "O 0.656 -2.671 -1.976", "N -0.809 1.516 0.096", "C 0.415 2.137 -0.481", "C 0.281 2.455 -1.963", "N 0.222 1.242 -2.791", "O -1.285 -0.714 -1.726", "O 1.183 -3.269 0.650", "O 2.657 -0.753 -2.062", "H -2.393 -0.884 1.283", "H -1.875 -1.595 3.549", "H -2.098 -3.219 1.787", "H 1.174 -0.657 0.648", "H 1.615 -1.770 2.876", "H 0.167 0.633 4.634", "H 0.082 2.799 3.900", "H -1.855 1.605 4.182", "H -0.113 -2.060 -1.902", "H 0.811 -2.986 -1.054", "H -0.680 1.333 1.141", "H -1.053 0.622 -0.374", "H 0.609 3.058 0.086", "H 1.246 1.441 -0.298", "H -0.638 3.041 -2.130", "H 1.132 3.104 -2.234", "H 0.029 1.492 -3.762", "H 1.131 0.766 -2.784", "H -0.802 0.016 -2.245", "H -2.174 -0.776 -2.105", "H 0.819 -4.080 1.039", "H -1.620 2.140 0.001", "H 1.957 -1.452 -2.050", "H 2.601 -0.351 -1.181"], "intermediate 1": ["Si 0.876 -2.404 3.615", "Ge -0.705 -2.107 1.841", "Si 1.464 1.495 2.857", "O -1.980 1.381 -0.282", "N -1.692 0.122 -2.745", "C -1.227 -1.239 -2.442", "C 0.286 -1.334 -2.345", "N 0.865 -0.414 -1.327", "O -0.134 3.351 0.012", "O -0.480 -0.441 1.110", "O 1.141 2.281 -2.156", "H 0.579 -1.501 4.754", "H 0.782 -3.812 4.089", "H 2.256 -2.160 3.126", "H -0.485 -3.071 0.658", "H -2.175 -2.184 2.303", "H 2.969 1.256 2.910", "H 1.269 1.872 4.321", "H 1.531 2.927 2.313", "H -1.837 1.028 -1.208", "H -1.555 0.696 0.286", "H -1.205 0.495 -3.564", "H -2.682 0.096 -2.996", "H -1.678 -1.557 -1.488", "H -1.538 -1.974 -3.206", "H 0.760 -1.096 -3.309", "H 0.567 -2.359 -2.067", "H 1.843 -0.661 -1.139", "H 0.872 0.581 -1.653", "H 0.379 3.117 0.808", "H -0.847 2.659 -0.046", "H 0.113 0.148 1.697", "H 0.352 -0.458 -0.408", "H 0.716 2.752 -1.394", "H 0.601 2.516 -2.926"], "saddle 1": ["Si -2.605 1.153 1.874", "Ge -0.819 -0.334 2.463", "Si -2.525 -1.594 -1.100", "O -0.297 -1.268 1.008", "N 0.201 2.721 -1.167", "C -0.112 1.401 -1.733", "C 1.102 0.485 -1.781", "N 1.584 0.105 -0.428", "O 3.466 -2.075 -0.339", "O 1.633 2.644 1.168", "O 1.503 -3.203 1.194", "H -2.871 2.077 3.010", "H -2.236 1.966 0.688", "H -3.857 0.411 1.578", "H 0.419 0.452 2.959", "H -1.238 -1.332 3.570", "H -2.047 -1.967 -2.487", "H -3.363 -0.371 -1.396", "H -3.595 -2.638 -0.865", "H 1.872 0.927 0.128", "H -1.221 -1.415 0.165", "H 0.778 3.257 -1.821", "H -0.661 3.256 -1.044", "H -0.894 0.937 -1.114", "H -0.513 1.470 -2.760", "H 1.935 0.960 -2.321", "H 0.839 -0.444 -2.306", "H 0.826 -0.396 0.126", "H 2.384 -0.558 -0.483", "H 3.543 -2.553 -1.178", "H 2.788 -2.578 0.184", "H 1.057 2.288 1.863", "H 1.041 2.732 0.357", "H 1.100 -4.011 0.843", "H 0.781 -2.504 1.144"], "the products' complex": ["Si -0.976 0.512 -2.983", "Ge 0.052 2.017 -1.420", "Si 2.784 -1.228 -2.544", "O 1.919 0.286 3.492", "N -0.362 -1.278 0.597", "C -1.788 -1.537 0.338", "C -2.684 -0.369 0.732", "N -2.584 -0.053 2.166", "O 0.684 1.097 0.020", "O -0.377 1.576 2.564", "O 3.176 0.758 0.982", "H -0.859 1.071 -4.354", "H -2.412 0.329 -2.656", "H -0.305 -0.811 -2.941", "H -0.940 3.066 -0.872", "H 1.291 2.733 -1.992", "H 4.244 -1.382 -2.324", "H 2.472 0.204 -2.769", "H 2.380 -2.015 -3.735", "H 2.446 0.399 2.671", "H 1.061 0.715 3.264", "H 0.207 -2.016 0.179", "H -0.172 -1.309 1.601", "H -1.913 -1.719 -0.740", "H -2.135 -2.449 0.859", "H -3.716 -0.626 0.432", "H -2.397 0.530 0.162", "H -3.319 0.608 2.425", "H -2.755 -0.892 2.726", "H 2.051 -1.716 -1.352", "H 0.246 0.179 0.162", "H -1.149 0.940 2.484", "H 0.007 1.576 1.658", "H 3.526 -0.074 0.628", "H 2.295 0.881 0.539"]}, "notes_on_the_results": {"doubts": ["The highest point of the climb is held point 1, and no saddle, so the barrier is only a rough one."]}, "run_times": ["search by a learned potential (OrbMol-v2) plus a model of solvation, 3 runs (35 atoms): 866 to 1,180 s each on 32 vCPUs (AMD EPYC, Intel Xeon).", "convergence of saddles, with the descents to their ends, by B3LYP-D4 in C-PCM water, in PySCF, 4 runs (35 atoms): 1,155 to 1,394 s each on 16 vCPUs (AMD EPYC).", "relaxation of the lowest candidates by B3LYP-D4 in C-PCM water, in PySCF, 5 runs (35 atoms): 539 to 760 s each on 16 vCPUs (AMD EPYC, Intel Xeon).", "vibrations by B3LYP-D4 in C-PCM water, in PySCF, 5 runs (35 atoms): 992 to 1,180 s each on 32 vCPUs (AMD EPYC, Intel Xeon).", "def2-TZVPD single points in PySCF, in four functionals in SMD water, and in ωB97M-V also in C-PCM and a vacuum, 5 runs (35 atoms): 559 to 1,084 s each on 8 vCPUs (AMD EPYC).", "search by a learned potential (OrbMol-v2) plus a model of solvation, 3 runs (11 to 24 atoms): 19 to 1,442 s each on 16 vCPUs (AMD EPYC).", "relaxation of the lowest candidates by B3LYP-D4 in C-PCM water, in PySCF, 4 runs (3 to 11 atoms): 15 to 50 s each on 4 vCPUs (AMD EPYC).", "vibrations by B3LYP-D4 in C-PCM water, in PySCF, 4 runs (3 to 11 atoms): 7 to 152 s each on 4 vCPUs (AMD EPYC).", "relaxation of the lowest candidates by B3LYP-D4 in C-PCM water, in PySCF, 2 runs (24 atoms): 182 to 288 s each on 8 vCPUs (AMD EPYC, Intel Xeon).", "vibrations by B3LYP-D4 in C-PCM water, in PySCF, 2 runs (24 atoms): 362 to 399 s each on 16 vCPUs (AMD EPYC).", "def2-TZVPD single points in PySCF, in four functionals in SMD water, and in ωB97M-V also in C-PCM and a vacuum, 6 runs (3 to 24 atoms): 18 to 461 s each on 4 vCPUs (AMD EPYC, Intel Xeon).", "search by a learned potential (OrbMol-v2) plus a model of solvation, 3 runs (3 to 9 atoms): 10 to 30 s each on 4 vCPUs (AMD EPYC)."]}